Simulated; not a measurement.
{"formula": "C32H40N2S2", "space_group": "P-1", "property": "spin–orbit splittings at the band edges", "method": {"name": "r²SCAN with spin–orbit coupling", "program": "dft", "known_error": "In our tests on 11 semiconductors with no atom heavier than tellurium, r²SCAN's split-off energies were typically 5% under the measured ones (in Carrier and Wei, arXiv:cond-mat/0403409), while its gaps are usually too narrow, and its spin splittings have had only one test against measurement (Sakano et al., arXiv:1205.3005)."}, "notes": ["The bands, and so the gap, were made self-consistent with spin–orbit coupling, with no atom moved.", "The crystal has an inversion, which with time reversal keeps every level twofold, so no band's spins are split.", "Coordinates of k are in the reciprocal axes of the conventional cell."], "caution": "The crystal's structure or ground state is in some doubt; see the notes after the results.", "values": {"r²SCAN_gap_without_the_coupling_eV": 1.89, "r²SCAN_gap_with_the_coupling_eV": 1.89, "valence_top_at": "near k = (0.5, 0.44, −0.07)", "conduction_bottom_at": "near k = (0.5, 0.44, −0.07)", "valence_spin_splitting_meV": 0, "valence_spin_splitting_coefficient_α_eV_Å": 0, "conduction_spin_splitting_meV": 0, "conduction_spin_splitting_coefficient_α_eV_Å": 0}, "structure": {"cell": {"a": 5.787, "b": 10.785, "c": 11.81, "alpha": 65.13, "beta": 85.1, "gamma": 82.45}, "sites": [["C", "2i", -0.0008, 0.2437, 0.0518], ["C", "2i", 0.0376, 0.6574, 0.0688], ["C", "2i", 0.0985, 0.5491, 0.7417], ["C", "2i", 0.1062, 0.4541, 0.3291], ["C", "2i", 0.114, 0.3423, 0.4617], ["C", "2i", 0.1214, 0.4388, 0.8723], ["C", "2i", 0.1365, 0.0326, 0.3181], ["C", "2i", 0.1973, 0.2426, 0.1123], ["C", "2i", 0.2387, 0.963, 0.4352], ["C", "2i", 0.249, 0.1439, 0.2385], ["C", "2i", 0.3115, 0.4301, 0.9417], ["C", "2i", 0.3175, 0.3469, 0.5328], ["C", "2i", 0.3262, 0.2394, 0.667], ["C", "2i", 0.4295, 0.021, 0.4468], ["C", "2i", 0.4591, 0.8659, 0.1314], ["C", "2i", 0.4668, 0.7555, 0.2642], ["H", "2i", -0.0149, 0.0019, 0.2927], ["H", "2i", 0.0505, 0.6478, 0.4876], ["H", "2i", 0.0879, 0.6497, 0.7455], ["H", "2i", 0.0977, 0.5546, 0.3325], ["H", "2i", 0.1263, 0.8298, 0.9015], ["H", "2i", 0.1271, 0.2413, 0.4588], ["H", "2i", 0.1917, 0.6555, 0.1157], ["H", "2i", 0.1746, 0.8735, 0.51], ["H", "2i", 0.164, 0.2521, 0.7184], ["H", "2i", 0.2613, 0.5422, 0.6885], ["H", "2i", 0.27, 0.4423, 0.2788], ["H", "2i", 0.3104, 0.4497, 0.5316], ["H", "2i", 0.3356, 0.1367, 0.6678], ["H", "2i", 0.3043, 0.8679, 0.0836], ["H", "2i", 0.3056, 0.7675, 0.3162], ["H", "2i", 0.3877, 0.1497, 0.9238], ["H", "2i", 0.437, 0.5056, 0.9018], ["H", "2i", 0.4813, 0.333, 0.483], ["H", "2i", 0.4574, 0.9674, 0.1312], ["H", "2i", 0.4753, 0.6535, 0.2638], ["N", "2i", 0.3504, 0.3363, 0.057], ["S", "2i", 0.4863, 0.1612, 0.3089]], "relaxed_in": "r²SCAN+rVV10", "starting_structure": "a measured one from the Crystallography Open Database"}, "ground_state": {"method": "r²SCAN+rVV10", "program": "dft", "energy_above_hull_meV_per_atom": 115, "magnetic_order": "none"}, "notes_on_the_results": {"notes": ["Without the coupling, neither edge is a threefold level that lies clear of the other bands, so no split-off energy is given.", "The remaining notes are on the crystal's structure and ground state.", "Its volume ends 6% smaller than in the measured structure from which it began. The calculation leaves out thermal and zero-point expansion.", "In our tests on crystals of molecules, so narrow a gap in r²SCAN+rVV10 was typically 25 to 40% narrower than HSE06's, which may itself be too narrow."]}, "run_times": {"this_property": ["r²SCAN single point, 2 runs (76 atoms): 7 s (16 k-points) and 27 s (72 k-points) on 16 vCPUs (AMD EPYC).", "r²SCAN single point with band energies, 3 runs (76 atoms, 16 k-points): from 22 s (bands at 32 k-points) to 60 s (bands at 90 k-points) on 16 vCPUs (Intel Xeon), summing to 1.8 min.", "r²SCAN+SOC single point with band energies (76 atoms, 16 k-points, with a search for the band edges over many further k-points): 68 s on 16 vCPUs (Intel Xeon).", "Together these used 56 vCPU-minutes."]}}